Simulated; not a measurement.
{"formula": "PtSi", "space_group": "Pnma", "property": "dilute substitutional solute", "of": {"solute": "Y"}, "method": {"name": "r²SCAN supercell, relaxed in a fixed cell and corrected for its strain", "program": "dft", "known_error": "In pure non-magnetic metals, plain r²SCAN missed 22 measured heats of solution by 0.13 eV on average and up to 0.5, 32 changes of volume by 0.6 Å³ and up to 3.8, with transition metals' the worst, and 18 bindings with a vacancy by 0.07 eV and up to 0.2, and all three heats at saturation were 0.3 to 0.7 eV too high; no compound was checked."}, "notes": ["One atom of Y took the place of one of Si or Pt in a supercell of 64 atoms that repeats every 10.9 Å, and the atoms were relaxed in the fixed cell. Each of two unlike sites was calculated.", "No site between the atoms was calculated. Each relaxation kept its starting symmetry, so a lower form with less would have been missed. Zero-point motion and the entropy of vibrations are left out.", "The values leave out spin–orbit coupling."], "structure": {"cell": {"a": 5.616, "b": 3.61, "c": 5.95}, "sites": [["Pt", "4c", 0.0069, 0.25, 0.1938], ["Si", "4c", 0.3223, 0.25, 0.9176]], "relaxed_in": "r²SCAN", "starting_structure": "a measured one from the Crystallography Open Database"}, "values": {"replaces": "Si", "heat_of_solution_from_its_element_eV": -0.69, "chemical_potential_of_the_replaced_atom_for_that_heat_from_its_element_eV": -0.44, "heat_of_solution_at_saturation_eV": 2.38, "change_of_volume_Å3_per_solute_atom": 12.3}, "ground_state": {"method": "r²SCAN", "program": "dft", "energy_above_hull_meV_per_atom": 0, "magnetic_order": "none"}, "notes_on_the_results": {"notes": ["Its heat of solution on Si is −0.69 eV, counted from hcp Y (space group P6_3/mmc, ferromagnetic in r²SCAN, unlike the real metal; the moments lower it by about 40 meV per atom), so dissolving it gives off heat. That is for the growth of the host that favours the solute most, with a chemical potential, counted from the element at 0 K, of −0.44 eV for Si, in equilibrium with solid Pt₆Si₅ from the Materials Project. It would be 0.50 eV on Pt, in the growth that favours each. At saturation the heat on Si is 2.38 eV, with chemical potentials, counted from the elements at 0 K, of −3.08 eV for Y and −0.44 eV for Si, in equilibrium with solid Pt₆Si₅ from the Materials Project and solid YPt₂Si₂ from the Materials Project. The higher that is, the less dissolves.", "Relaxing moves the nearest atoms: 6 Pt by between 0.01 Å inwards and 0.45 Å outwards; 2 Si by 0.06 Å outwards on average. By the cell's stress and the host's bulk modulus, each atom of Y would swell the crystal by 12.3 Å³, or 82% of a mean atom's volume. For the fixed cell's strain, 0.07 eV has been taken off its energy there. For so large a misfit, larger cells changed the heats by up to 0.2 eV in our tests. No moment was put on the solute."]}, "run_times": {"this_property": ["Choice of a supercell: 3 s on 16 vCPUs (Intel Xeon).", "r²SCAN single point, 3 runs (8 atoms, 1,152 k-points): 19 to 21 s each on 4 vCPUs (AMD EPYC), summing to 59 s.", "r²SCAN single point, 4 runs (64 atoms): from 61 s (16 k-points, spin-polarised) to 2.9 min (144 k-points) on 16 vCPUs (AMD EPYC), summing to 7.5 min.", "r²SCAN relaxation in a fixed cell, 4 runs (64 atoms, 16 k-points): from 39 s (5 steps) to 54 s (7 steps) on 16 vCPUs (AMD EPYC), summing to 3.1 min.", "Together these used 2.9 vCPU-hours.", "Its runs, timed or not, include those on the perfect crystal, but not any shared ones behind its elements' energies and its competing phases."]}}